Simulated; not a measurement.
{"formula": "Ce3MnAlS7", "space_group": "P6_3", "property": "magnetic ordering temperature, exchange couplings and magnons", "method": {"name": "r²SCAN linear response, with a classical Monte Carlo", "program": "The DFT code and UppASD 6.0.2", "known_error": "On insulators it came within a fifth of the measured ordering temperature for 10 of 16 in our first test, but within a quarter for only 3 of 11 in a second, where it gave 0.5 to 5 times the measured one."}, "notes": ["These values belong to the calculated collinear order, which may well not be the real one, and another order would have others.", "The spins are turned slightly, with all the electrons free to relax, and the energy is mapped on E = −Σ J e·e over pairs of unit vectors, so a positive J favours parallel spins.", "The response is on a k-mesh of 96 points, with 252 empty bands and a smearing of 0.05 eV.", "The Curie–Weiss temperature is much rougher than an ordering temperature, and can have the wrong sign where couplings compete.", "For Cr, Mn, Fe and Ni, r²SCAN's couplings are about 1.1 to 1.7 times too strong (judging by Alaei et al., arXiv:2504.15764). Classical spins order too low, which partly hides that in the temperature.", "The remaining notes are on the crystal's structure and ground state.", "r²SCAN leaves the 4f electron of trivalent Ce at the Fermi level, which can make an insulator a metal. A partly filled 4f shell has several states in r²SCAN, and a calculation can end in one that is up to 0.1 eV per atom above the lowest.", "r²SCAN can choose the wrong magnetic order, or give one to a crystal that really has none."], "caution": "Some of these results are doubtful; see the notes after them.", "structure": {"cell": {"a": 10.122, "c": 6.081}, "sites": [["Ce", "6c", 0.1423, 0.3756, 0], ["Mn", "2a", 0, 0, 0.2905], ["Al", "2b", "1/3", "2/3", 0.4198], ["S", "2b", "1/3", "2/3", 0.7852], ["S", "6c", 0.0911, 0.2353, 0.5498], ["S", "6c", 0.1003, 0.5808, 0.2728]], "relaxed_in": "r²SCAN", "starting_structure": "a calculated one from the Open Quantum Materials Database"}, "values": {"neel_temperature_K": null}, "ground_state": {"method": "r²SCAN", "program": "dft", "energy_above_hull_meV_per_atom": 0, "magnetic_order": "antiferromagnetic"}, "notes_on_the_results": {"notes": ["Because of the f moments of Ce, none of the figures below is given as a value.", "In this calculation it is an insulator. Its spins are Ce 1.00 and Mn 4.83 μB, with what they induce around them. Spin–orbit coupling is left out, and the functional describes the f moments of Ce badly, so what follows may be far from the truth.", "The chief couplings in meV, each with the first atom's number of such neighbours and how their spins lie: Mn–Mn −51.4 (2 at 3.04 Å, opposed); Ce–Mn −4.2 (1 at 3.56 Å, opposed), +1.0 (1 at 3.76 Å, parallel), +1.0 (1 at 5.45 Å, parallel), +0.43 (1 at 5.84 Å, opposed); Ce–Ce +0.08 to +0.11 (6 at 4.50 Å, 67% opposed).", "All of one atom's couplings add up to: Ce +5.15, Mn +119 meV. In such a sum each counts as positive where it favours this order. The model fades them out between 7 and 14 Å, and each sum is of the faded ones, though the chief couplings are given whole. In the model, parallel spins lie 31 meV per spin above this order, with the structure held.", "Cooled in UppASD, the model ends in a spiral or canted state, 0.15 meV per spin below this order. That gain is 0.9% of the cooled state's energy. In that state the Ce–Mn pairs at 8.62 Å that are opposed in this order have a mean cosine of +0.52, and the Ce–Mn pairs at 9.14 Å that are opposed in this order have a mean cosine of +0.48.", "In a classical Monte Carlo (UppASD) the cooled state orders at 25 K, against 398 K in mean field. That state isn't the collinear order that was calculated. Its couplings of over a twentieth of the strongest join the spins only into chains. The Monte Carlo's figure then rests on what little holds the order together, and on the shape of the sample that was simulated, so it isn't given as a value. Whether and where the real crystal orders would also depend on quantum fluctuations and on the anisotropy, which is left out. The Curie–Weiss temperature is −365 K for these classical spins.", "With the same couplings, quantum spins that all had one S would have mean-field and Curie–Weiss temperatures (S + 1)/S times as large as these classical ones. But the model's moments differ in size, and if the real spins do too, no such factor holds.", "The remaining notes are on the crystal's structure and ground state.", "Beside the open 4f shell of trivalent Ce, the gap in r²SCAN usually opens at the 4f levels, and one of this size was typically a third of HSE06's in our tests."]}, "run_times": {"this_property": ["r²SCAN single point (24 atoms, 45 k-points, spin-polarised, light settings): 2.6 min on 16 vCPUs (Intel Xeon).", "r²SCAN single point with exchange couplings (24 atoms, 96 k-points, spin-polarised): 14 min on 32 vCPUs (AMD EPYC).", "UppASD, classical Heisenberg Monte Carlo temperature scan with the model's ground state (8 spins and 692 couplings per cell, supercells of some thousands of spins): 51 s on 16 vCPUs (Intel Xeon).", "Together these used 8.6 vCPU-hours."]}}